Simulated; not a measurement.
{"formula": "LiSr2Nb3O10", "space_group": "C2", "property": "effective masses", "method": {"name": "r²SCAN without spin–orbit coupling or phonons, as the bare bands' conductivity masses, averaged over each edge's carriers at 300 K", "program": "The DFT code and BoltzTraP2 26.3.1", "known_error": "We have no test on bands as narrow as its holes', whose masses depend strongly on the functional, and whose real carriers often hop as small polarons, while in our tests the electrons' masses of 12 semiconductors were 8% off HSE06's."}, "notes": ["A carrier's mass is the harmonic mean over directions.", "The distance to the next band is the least at one k-point, among the states within 0.1 eV of the edge.", "Values are capped at 50 mₑ. A heavier mass is only rough, and the interpolation's noise can make it far too light.", "Coordinates of k are in the reciprocal axes of the conventional cell.", "The remaining notes are on the crystal's structure and ground state.", "The gap in r²SCAN is typically 20 to 30% too narrow, by our tests."], "values": {"electron_mass_mₑ": 0.49, "electron_masses_by_direction_mₑ": {"along b": 0.32, "along a": 0.33, "normal to the ab plane": "over 50"}, "electron_density_of_states_mass_mₑ": 1.0, "effective_density_of_conduction_states_at_300_K_per_cm3": 2.5e+19, "conduction_bottom_at": "Γ", "distance_to_the_next_conduction_band_eV": 0.43, "hole_mass_mₑ": 3.7, "hole_masses_by_direction_mₑ": {"along a": 2.5, "along b": 2.5, "normal to the ab plane": "over 50"}, "hole_density_of_states_mass_mₑ": 6.0, "effective_density_of_valence_states_at_300_K_per_cm3": 3.7e+20, "valence_top_at": "zone-boundary point k = (1, 0, −0.5)", "distance_to_the_next_valence_band_eV": 0.0}, "structure": {"cell": {"a": 5.556, "b": 5.557, "c": 14.14, "beta": 101.33}, "sites": [["Li", "2a", 0, 0, 0], ["Sr", "4c", 0.0802, 0.7516, 0.6604], ["Nb", "2b", 0, 0.2514, 0.5], ["Nb", "4c", 0.1575, 0.2503, 0.815], ["O", "4c", 0.0703, 0.2485, 0.6408], ["O", "4c", 0.1067, 1, 0.2133], ["O", "4c", 0.1082, 0.5, 0.2167], ["O", "4c", 0.221, 0.25, 0.9422], ["O", "4c", 0.2465, 0.9938, 0.4996]], "relaxed_in": "r²SCAN", "starting_structure": "a calculated one from the Materials Project"}, "ground_state": {"method": "r²SCAN", "program": "dft", "energy_above_hull_meV_per_atom": 38, "magnetic_order": "none"}, "notes_on_the_results": {"notes": ["Electrons, whose edge lies at Γ: 0.32 mₑ along b, 0.33 along a and over 100000 normal to the ab plane, with a harmonic mean of 0.49. Their density-of-states mass, with all bands and valleys, is 1.00 mₑ. At the edge's own wavevector, the next band lies 0.45 eV higher. Among the states within 0.1 eV of the edge, that vertical distance falls to about 0.43 eV.", "Holes, whose edge lies at the zone-boundary point k = (1, 0, −0.5): 2.49 mₑ along a, 2.49 along b and 62 normal to the ab plane, with a harmonic mean of 3.66. Their density-of-states mass, with all bands and valleys, is 5.99 mₑ. At the edge's own wavevector, the next band lies 0.04 eV lower. Among the states within 0.1 eV of the edge, that vertical distance falls to zero.", "The remaining notes are on the crystal's structure and ground state.", "The crystal's structure is within 0.1 Å of space group I-4m2."]}, "run_times": {"this_property": ["r²SCAN single point with band energies, 5 runs (16 atoms, 48 k-points): from 17 s (bands at 82 k-points) to 45 s (bands at 320 k-points) on 16 vCPUs, summing to 2.6 min.", "r²SCAN single point with band energies (16 atoms, 48 k-points, bands at 1 k-point): 13 s on 4 vCPUs (Intel Xeon).", "BoltzTraP2, band interpolation and Boltzmann transport (16 atoms, 9 bands, 597 irreducible k-points): 9 s on 4 vCPUs (AMD EPYC).", "Together these used 43 vCPU-minutes."]}}